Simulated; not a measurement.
{"formula": "Ba4Eu4Zn3PtO15", "space_group": "P6_3mc", "property": "refractive index and optical absorption", "method": {"name": "r²SCAN by independent particles, moved to HSE06's gap, without excitons, local fields, phonons or spin–orbit coupling", "program": "dft", "known_error": "Our tests don't cover a spectrum that fails its checks."}, "notes": ["The remaining notes are on the crystal's structure and ground state.", "r²SCAN puts Eu's filled 4f levels too high, which narrows the gap of a compound of divalent Eu or closes it, and its volume can be 5% too small. It also binds trivalent Eu too weakly, by about 0.6 eV for each Eu atom beyond its usual error, in our test against measurement.", "The ground state's band edges weren't searched for again with spin–orbit coupling, so its gap with that may be too wide. The ground state's two gaps alone don't show whether spin–orbit coupling has inverted the bands.", "Beside the open 4f shell of trivalent Ce, Eu or Yb, the gap in r²SCAN usually opens at the 4f levels, and was 4 to 8 times too narrow in our tests on five oxides.", "r²SCAN can choose the wrong magnetic order, or give one to a crystal that really has none."], "caution": "Some of these results are doubtful; see the notes after them.", "structure": {"cell": {"a": 11.644, "c": 6.744}, "sites": [["Ba", "2b", "1/3", "2/3", 0], ["Ba", "6c", 0.1714, 0.8286, 0.3245], ["Eu", "2a", 0, 0, 0.5012], ["Eu", "6c", 0.4791, 0.5209, 0.6745], ["Zn", "6c", 0.1721, 0.8279, 0.8379], ["Pt", "2b", "1/3", "2/3", 0.4805], ["O", "6c", 0.0837, 0.9163, 0.7342], ["O", "6c", 0.2509, 0.7491, 0.653], ["O", "6c", 0.4162, 0.5838, 0.3195], ["O", "12d", 0.0572, 0.3961, 0.9663]], "relaxed_in": "r²SCAN", "starting_structure": "a measured one from the Crystallography Open Database"}, "values": {"refractive_index_at_589_nm": null, "onset_of_direct_absorption_at_1_per_μm_eV": null}, "ground_state": {"method": "r²SCAN", "program": "dft", "energy_above_hull_meV_per_atom": 7, "magnetic_order": "ferromagnetic", "kind_of_order_is_decided_in_this_method": false}, "notes_on_the_results": {"notes": ["The unshifted direct gap is under 0.15 eV. The dipoles grow as one over that gap, and a shift doesn't shrink them, so the absorption near the edge can be far too high. So none of the figures in these notes is given as a value.", "Optical spectrum by independent particles, in the DFT code with r²SCAN, without excitons, local fields, phonons or spin–orbit coupling. Every transition is moved up by 1.87 eV, which makes the least direct gap 2.00 eV, as in HSE06. That is also its band gap, to within 0.02 eV.", "The transition across r²SCAN's least direct gap, at L, is forbidden or nearly so: its Kane energy 2|p|²/m is under 0.01 eV. No transition at that point up to 3.0 eV higher has a mean Kane energy of 1 eV. But absorption is strong just above that gap, from transitions at other k-points, so this one doesn't describe the edge, which is given no Kane energy.", "Averaged over polarisations, absorption reaches 1 per μm (10⁴ cm⁻¹) at 2.00 eV, which is 0.02 eV above the band gap of 1.98 eV, and 10 per μm at 2.00 eV. At 589 nm (2.10 eV) it is 19 per μm.", "Up to 9 eV, the mean ε₂, smoothed by 0.1 eV, has peaks of 5.3 at 2.1 eV and 5.6 at 8.4 eV.", "With the ions held, the mean permittivity is 5.29 in the static limit, for a long-wave index of 2.30 and a birefringence of 0.092. At 589 nm the mean refractive index is 1.71 (1.54 across c and 2.13 along c), with a birefringence of 0.933. That photon's energy lies above the direct gap, so the index there is the real part of a complex one, and can change fast with the wavelength. The mean index doesn't rise from 656 nm to 486, where it is 2.98 and 1.83, so it has no Abbe number.", "Sunlight (AM1.5G) offers 15.0 mA/cm² above the band gap of 1.98 eV, of which a film 500 nm thick on a mirror, with no reflection at its front, absorbs 14.5. With only the radiative loss of a perfect absorber with that gap, the film's efficiency would be 22.5%.", "The shift exceeds the gap that it corrects, so the strength of the absorption near the edge is uncertain. In a magnet one shift for all transitions is crude, and those within an ion's own shell, which colour many such crystals, are missing. Its magnetic order, with its orbitals, has less symmetry than the given structure, and so adds to any difference between polarisations. Domains, or warmth, would average that part out. If p, d or f levels of Pt form a band edge, spin–orbit coupling mixes them, which can brighten a weak or forbidden transition, though not one that parity forbids. r²SCAN misplaces the f levels of Eu, so the transitions from or to them are unreliable.", "The order of its spins splits polarisations that the given structure makes alike, so the spread of the onsets is unsure, and the birefringence may owe something to that order.", "The remaining notes are on the crystal's structure and ground state.", "Its Eu has a moment of about 6 μB, which marks it as trivalent, or nearly so. The real trivalent ion has no moment in its ground state, since its orbital moment, which is left out here, cancels its spin. r²SCAN also puts its one empty majority-spin 4f level at or just above the Fermi level, which closes any real gap or makes it far too narrow.", "The magnetic order is undecided, since an order that lay near or below parallel spins in rougher runs has no final run on this structure.", "A distortion to a lower symmetry shifts atoms by up to 0.04 Å, which is averaged out in the structure that is given."]}, "run_times": {"this_property": ["HSE06 single point with band energies (54 atoms, 9 k-points, bands at 5 k-points, spin-polarised): 3.9 min on 32 vCPUs (AMD EPYC).", "r²SCAN single point with independent-particle optics (54 atoms, 96 k-points, 588 bands, k·p interpolation between the k-points, spin-polarised): 37 min on 16 vCPUs (Intel Xeon).", "r²SCAN single point with independent-particle optics, with its SCF unconverged (54 atoms, 96 k-points, 1 k-point for the optics, 208 empty bands, spin-polarised): 1.8 h on 16 vCPUs (Intel Xeon).", "r²SCAN single point with independent-particle optics (54 atoms, 96 k-points, 1 k-point for the optics, 208 empty bands, spin-polarised): 57 min on 16 vCPUs (AMD EPYC).", "Together these used 57 vCPU-hours."]}}